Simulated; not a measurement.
{"property": "hyperfine couplings of a paramagnetic defect, as ESR and ENDOR would see them", "host": "hafnon, HfSiO₄", "formula": "HfSiO4", "defect": "Fe on a site of Hf", "symbol": "Fe_Hf", "charge": -2, "spin_S": "2", "method": "Every coupling is calculated by DFT, and not measured, in the plane-wave PAW program VASP 6.6.1 (a patched build), with the tensors as in Szász, Hornos, Marsman and Gali (Phys. Rev. B 88, 075202). Each is under its method's name: the screened hybrid HSE06; DD-PBE0, an unscreened hybrid with a share of 1/ε∞ = 0.269 of exact exchange (with ε∞ from r²SCAN in our DFT code); the meta-GGA r²SCAN; or the GGA PBEsol. With less exact exchange a trapped carrier tends to spread further. The cell has 180 sites, on r²SCAN's lattice from our DFT code, with the Γ point alone, a cutoff of 400 eV and the PAW files Fe_pv, Hf_sv, O and Si_GW. The starting structure and the spin came from an earlier search over sites, shapes and spins, in r²SCAN and HSE06 in our DFT code. HSE06 relaxed it at that spin, aiming at forces under 0.05 eV/Å. Each method was then made self-consistent at that one structure and spin, from HSE06's orbitals. The contact term includes VASP's perturbative term for the core's polarisation at Fe and O, which VASP finds with a GGA's potential in every method. It leaves out the frozen core's polarisation at Si. No zero-field splitting is given, since this method can't give one for spins on heavier atoms or on separate anions. The calculation is scalar-relativistic, with no spin–orbit coupling, and so has no g shift and no orbital term. It has no vibrations either. Nuclear spins, moments and abundances are from EasySpin's table, after Stone (IAEA INDC(NDS)-0658 and 0650).", "lab_check": "For transition-metal guests' own nuclei, the method missed its check against 28 measured couplings: HSE06's median error in a coupling's size was 39%, with 8 within 30%. DD-PBE0's was 39%, r²SCAN's 51% and PBEsol's 48%. Even the 16 d³ and d⁵ ions of V to Fe, which have little orbital moment, were all too small in size in HSE06, by 30 to 57%. The 5 d⁷ and d⁸ ions of Co, Ni and Cu, whose orbital term is left out, were all too large, by 15 to 216%. For nuclei other than transition-metal guests' own, the method passed its check against 73 measured couplings of 45 centres: HSE06's median error in a coupling's size was 7%, with 65 within 30%. DD-PBE0's was 7%, r²SCAN's 10% and PBEsol's 19%. HSE06's median error in 16 measured quadrupole couplings' sizes was 8%, and 58 of 71 centres had the point group of their source's model. Signs weren't checked, and many of the measured values were read from abstracts or from others' tables. Another 8 measured centres have no finished calculation.", "known_error": "In tests in HSE06 on a few centres, the largest coupling of the atom with the most spin changed by up to 7% in a cell twice as large (5 centres, in SiC, AlN, Si₃N₄ and HfO₂), by up to 3% with a higher cutoff and finer grids (9 centres), and by under 1% when relaxed further (10). In the first two of those tests, weaker couplings changed by up to 11% and 6%. All of those were at the Γ point. For five more centres in smaller cells of InGaZnO₄, In₂O₃ and ZnO, three of them at a mean-value point, the higher cutoff and finer grids changed none by over 4%. In narrower gaps the spin reaches further, and the errors are larger: for Se⁺ in Si, in PBEsol, 512 sites on a mesh changed the nearest Si's coupling by about 20%, and a weaker one by over a factor of two. Each PAW file was tested on a few small radicals or free ions, against all-electron X2C in PySCF in the same functional, with the coupling's operator by our own code. Each isotope below has VASP's error in a for the worst test with s-like spin, and for the worst with pure p or d spin, whose a comes from polarisation alone, where there was such a test. Those errors are percentages of the all-electron HSE06 value, and a positive one lies on the side away from zero. With p or d spin, much of r²SCAN's and PBEsol's difference from HSE06 in a is this error in the core's treatment, so b and the atoms' spins compare the functionals more fairly. The field gradients weren't tested in that way. Quadrupole couplings of B, Zn, Ga, Ge and In may be somewhat off. Searching 47 defects again, with three times the random moves, found a state that was over 0.1 eV lower at 5 of their 154 stable charges (3%), all in oxides.", "definitions": "Couplings are for H = S·A·I, with the state's whole spin S, and include the sign of the isotope's magnetic moment. The isotropic part a is the contact term. The axial part b is half of the dipolar principal value of largest size, so an axial tensor has a + 2b along its axis and a − b across it. At g = 2, 28.0 MHz splits a line by 1 mT. Vzz is the electric field gradient's principal value of largest size, and η is |Vxx − Vyy|/|Vzz|. In the methods other than HSE06, b and Vzz are from the principal values whose axes lie nearest to HSE06's. An atom's spin is the net spin, in electrons, of all the space that is nearer to it than to any other atom, so a vacancy's is shared among its neighbours. The parts by angular momentum are those within its PAW sphere, which misses much of a diffuse orbital and can take in some of a neighbour's. Places are in Å from the defect's middle. They and the axes are in the Cartesian frame of the primitive cell below. A small v is a vacancy.", "notes": ["Spin lies in the d shell of Fe. Except in high-spin d⁵ and octahedral d³, the missing orbital term can change its couplings by up to a factor of three, or even their sign."], "structure_in_HSE06": {"in_words": "One Fe lies on an 8-fold site of Hf, with 8 O at 2.16 to 2.39 Å.", "atoms_as_element_x_y_z_spin": ["Fe 0.00 0.00 0.00 3.77", "O 2.12 0.00 0.38 0.02", "O -2.12 0.00 0.38 0.02", "O 0.00 -2.12 -0.38 0.02", "O 0.00 2.12 -0.38 0.02", "O 0.00 -1.27 2.03 0.03", "O 0.00 1.27 2.03 0.03", "O 1.27 0.00 -2.03 0.03", "O -1.27 0.00 -2.03 0.03"]}, "spin_on_all_atoms_by_element": {"HSE06": {"Fe": 3.77, "Hf": 0.01, "O": 0.21, "Si": 0.01}, "DD-PBE0": {"Fe": 3.77, "Hf": 0.01, "O": 0.21, "Si": 0.01}, "r²SCAN": {"Fe": 3.73, "Hf": 0.01, "O": 0.25, "Si": 0.01}, "PBEsol": {"Fe": 3.66, "Hf": 0.01, "O": 0.32, "Si": 0.02}}, "isotopes": {"⁵⁷Fe": {"I": "1/2", "γ/2π_MHz/T": 1.379, "natural_abundance_percent": 2.119, "tests_on_radicals": {"with pure d spin": {"all_electron_a_in_HSE06_MHz": -40.0, "VASP's_error_percent": {"HSE06": -3, "r²SCAN": 23, "PBEsol": 2}}}}, "¹⁷O": {"I": "5/2", "γ/2π_MHz/T": -5.774, "Q_barn": -0.0256, "natural_abundance_percent": 0.038, "tests_on_radicals": {"with s-like spin": {"all_electron_a_in_HSE06_MHz": -275, "VASP's_error_percent": {"HSE06": 3, "r²SCAN": 15, "PBEsol": 6}}, "with pure p spin": {"all_electron_a_in_HSE06_MHz": -58.8, "VASP's_error_percent": {"HSE06": 5, "r²SCAN": 69, "PBEsol": 19}}, "VASP's_error_in_b_in_HSE06_percent": 2}}, "²⁹Si": {"I": "1/2", "γ/2π_MHz/T": -8.465, "natural_abundance_percent": 4.6832, "tests_on_radicals": {"with s-like spin": {"all_electron_a_in_HSE06_MHz": -416, "VASP's_error_percent": {"HSE06": 1, "r²SCAN": -5, "PBEsol": 2}}, "with pure p spin": {"all_electron_a_in_HSE06_MHz": -145, "VASP's_error_percent": {"HSE06": 3, "r²SCAN": -15, "PBEsol": 8}}, "VASP's_error_in_b_in_HSE06_percent": -1}}}, "about_the_shells": "No symmetry was imposed on the runs. The approximate point group has those of the crystal's operations that keep the nearby atoms within 0.07 Å (0.2 Å in a flexible network, if its bonds match), and the main spins and their couplings within 15%, in HSE06 or on a mesh if one was run. Spins and tensors are averaged over it, since the supercell and its k-point often have less symmetry than the defect. Where they split like nuclei by more than that, the group found is too low. A shell is the nuclei of one element that lie about as far from the defect's middle and whose principal values match within about 5% of the largest, by symmetry or by chance. Its values are their mean, and its place, neighbours and axis are those of one of them. Only the defect's own atoms, those with the most spin and the most strongly coupled are given, and none that lies nearly as close to the defect's image in the next cell. The values are for one frozen structure, whose spin can be gathered on fewer atoms than ESR finds. A real centre that hops or tunnels between like distortions shows their average, and one on another of the host's sites may differ.", "approximate_point_group": "D2d", "shells": [{"nucleus": "⁵⁷Fe", "count": 1, "role": "the defect's own and the one with the most spin in HSE06", "place_Å": "0.00 0.00 0.00", "neighbours": "8 O at 2.16 to 2.39 Å", "spin_on_each_atom": {"HSE06": 3.769, "DD-PBE0": 3.775, "r²SCAN": 3.729, "PBEsol": 3.656}, "spin_in_its_sphere_in_HSE06": {"s": 0.013, "p": 0.012, "d": 3.7}, "isotropic_a_MHz": {"HSE06": -23.0, "DD-PBE0": -23.2, "r²SCAN": -19.4, "PBEsol": -19.2}, "core's_part_of_a_in_HSE06_MHz": -32.2, "axial_b_MHz": {"HSE06": 5.81, "DD-PBE0": 5.8, "r²SCAN": 5.44, "PBEsol": 5.49}, "principal_values_in_HSE06_MHz": [-28.8, -28.8, -11.4], "axis_of_b_in_HSE06": "0.00 0.00 1.00"}, {"nucleus": "¹⁷O", "count": 4, "place_Å": "2.12 0.00 0.38", "from_the_nearest_atom_with_the_most_spin_Å": 2.16, "neighbours": "1 Si at 1.60 Å, 1 Hf at 2.15 Å and 1 Fe at 2.16 Å", "spin_on_each_atom": {"HSE06": 0.025, "DD-PBE0": 0.024, "r²SCAN": 0.028, "PBEsol": 0.035}, "spin_in_its_sphere_in_HSE06": {"s": 0.005, "p": 0.014}, "isotropic_a_MHz": {"HSE06": -10.9, "DD-PBE0": -10.8, "r²SCAN": -12.2, "PBEsol": -12.8}, "core's_part_of_a_in_HSE06_MHz": 0.44, "axial_b_MHz": {"HSE06": -1.49, "DD-PBE0": -1.48, "r²SCAN": -1.59, "PBEsol": -1.69}, "principal_values_in_HSE06_MHz": [-13.8, -9.55, -9.21], "axis_of_b_in_HSE06": "0.99 0.00 0.14", "quadrupole_coupling_eQVzz/h_MHz": {"HSE06": -2.71, "DD-PBE0": -2.72, "r²SCAN": -2.55, "PBEsol": -2.47}, "η_in_HSE06": 0.94}, {"nucleus": "¹⁷O", "count": 4, "place_Å": "0.00 1.27 2.03", "from_the_nearest_atom_with_the_most_spin_Å": 2.39, "neighbours": "1 Si at 1.60 Å and 1 Hf at 2.03 Å", "spin_on_each_atom": {"HSE06": 0.026, "DD-PBE0": 0.025, "r²SCAN": 0.031, "PBEsol": 0.038}, "spin_in_its_sphere_in_HSE06": {"s": 0.002, "p": 0.017}, "isotropic_a_MHz": {"HSE06": -5.32, "DD-PBE0": -5.27, "r²SCAN": -6.41, "PBEsol": -6.18}, "core's_part_of_a_in_HSE06_MHz": 0.67, "axial_b_MHz": {"HSE06": -1.47, "DD-PBE0": -1.46, "r²SCAN": -1.69, "PBEsol": -1.82}, "principal_values_in_HSE06_MHz": [-8.26, -3.93, -3.76], "axis_of_b_in_HSE06": "0.00 0.52 0.85", "quadrupole_coupling_eQVzz/h_MHz": {"HSE06": -3.4, "DD-PBE0": -3.41, "r²SCAN": -3.14, "PBEsol": -2.96}, "η_in_HSE06": 0.13}, {"nucleus": "²⁹Si", "count": 4, "place_Å": "3.28 0.00 1.48", "from_the_nearest_atom_with_the_most_spin_Å": 3.6, "neighbours": "4 O at 1.60 to 1.64 Å", "spin_on_each_atom": {"HSE06": 0.003, "DD-PBE0": 0.003, "r²SCAN": 0.003, "PBEsol": 0.003}, "spin_in_its_sphere_in_HSE06": {"s": 0.001, "p": 0.001, "d": 0.001}, "isotropic_a_MHz": {"HSE06": -2.52, "DD-PBE0": -2.47, "r²SCAN": -2.86, "PBEsol": -3.51}, "axial_b_MHz": {"HSE06": -0.45, "DD-PBE0": -0.45, "r²SCAN": -0.46, "PBEsol": -0.49}, "principal_values_in_HSE06_MHz": [-3.41, -2.14, -2.0], "axis_of_b_in_HSE06": "0.82 0.00 0.57"}, {"nucleus": "²⁹Si", "count": 2, "place_Å": "0.00 0.00 -2.99", "from_the_nearest_atom_with_the_most_spin_Å": 2.99, "neighbours": "4 O at 1.60 to 1.64 Å", "spin_on_each_atom": {"HSE06": 0.0, "DD-PBE0": 0.0, "r²SCAN": 0.001, "PBEsol": 0.002}, "isotropic_a_MHz": {"HSE06": 0.31, "DD-PBE0": 0.3, "r²SCAN": 0.46, "PBEsol": 0.5}, "axial_b_MHz": {"HSE06": -0.56, "DD-PBE0": -0.56, "r²SCAN": -0.56, "PBEsol": -0.54}, "principal_values_in_HSE06_MHz": [0.98, -0.81, 0.77], "axis_of_b_in_HSE06": "0.00 0.00 1.00"}, {"nucleus": "¹⁷O", "count": 4, "place_Å": "4.54 0.00 0.45", "from_the_nearest_atom_with_the_most_spin_Å": 4.56, "neighbours": "1 Si at 1.63 Å and 2 Hf at 2.08 to 2.32 Å", "spin_on_each_atom": {"HSE06": 0.001, "DD-PBE0": 0.001, "r²SCAN": 0.002, "PBEsol": 0.002}, "spin_in_its_sphere_in_HSE06": {"p": 0.001}, "isotropic_a_MHz": {"HSE06": -0.45, "DD-PBE0": -0.43, "r²SCAN": -0.57, "PBEsol": -0.7}, "core's_part_of_a_in_HSE06_MHz": 0.03, "axial_b_MHz": {"HSE06": -0.16, "DD-PBE0": -0.16, "r²SCAN": -0.17, "PBEsol": -0.19}, "principal_values_in_HSE06_MHz": [-0.77, -0.3, -0.28], "axis_of_b_in_HSE06": "1.00 0.00 0.03", "quadrupole_coupling_eQVzz/h_MHz": {"HSE06": -2.85, "DD-PBE0": -2.85, "r²SCAN": -2.66, "PBEsol": -2.56}, "η_in_HSE06": 0.71}], "agreement_between_methods": {"about": "Each is against HSE06. The overlap is 1 − Σ|s − s′|/Σ(|s| + |s′|) over all atoms, and is 1 where their spins are the same. The counts and the mean are over the shells above that have a principal value of 5 MHz or more in HSE06, and the mean is of the changes' sizes, in the principal value whose axis lies nearest to that of HSE06's largest. DD-PBE0 has nearly HSE06's share of exact exchange in this host, so their agreement is little test.", "DD-PBE0": {"overlap_of_the_atoms'_spins": 1.0, "shells_with_the_same_sign_of_a": "3 of 3", "same_strongest_shell": true, "mean_change_in_the_largest_principal_value_percent": 1}, "r²SCAN": {"overlap_of_the_atoms'_spins": 0.99, "shells_with_the_same_sign_of_a": "3 of 3", "same_strongest_shell": true, "mean_change_in_the_largest_principal_value_percent": 14}, "PBEsol": {"overlap_of_the_atoms'_spins": 0.97, "shells_with_the_same_sign_of_a": "3 of 3", "same_strongest_shell": true, "mean_change_in_the_largest_principal_value_percent": 17}}, "host_crystal": {"space_group": "I4_1/amd", "primitive_cell_Å": ["3.2906 3.2906 2.9854", "-3.2906 -3.2906 2.9854", "3.2906 -3.2906 -2.9854"], "supercell_matrix": [[3, 1, 1], [-1, 0, 2], [-2, -3, -2]], "nearest_image_Å": 13.7}, "run_times": ["a rough start in PBEsol or PBEsol+U, an HSE06 relaxation, and the couplings in HSE06 and then in the three other methods, in VASP (180 atoms): 16,513 s on 16 vCPUs (AMD EPYC)."]}